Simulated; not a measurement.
{"formula": "K3Cu3Ta2Se8", "space_group": "C2/c", "property": "refractive index and optical absorption", "method": {"name": "r²SCAN+rVV10 by independent particles, moved to HSE06's gap, without excitons, local fields, phonons or spin–orbit coupling", "program": "dft", "known_error": "In our tests on 54 crystals with direct gaps over 1.2 eV, it missed the refractive index measured below the gap by 3% on average, while Abbe numbers were about a quarter too high, and absorption near the edge was often only half the measured."}, "notes": ["The onsets share the error of HSE06's gap. In our tests on nine compounds of Cu with an early transition metal, HSE06 was usually too wide, by 0.3 eV on average, and in two such oxides of Ag it was within 0.25.", "Coordinates of k are in the reciprocal axes of the conventional cell.", "The remaining notes are on the crystal's structure and ground state.", "r²SCAN+rVV10 puts Cu's and Ag's filled d levels too high, so such a compound's gap is typically 0.6 to 1.1 eV too narrow, and can close."], "structure": {"cell": {"a": 24.101, "b": 5.666, "c": 14.839, "beta": 121.82}, "sites": [["K", "4a", 0, 0, 0], ["K", "8f", 0.1876, 0.4726, 0.0903], ["Cu", "4e", 0, 0.7354, 0.25], ["Cu", "8f", 0.1236, 0.2285, 0.2802], ["Ta", "8f", 0.1261, 0.272, 0.7802], ["Se", "8f", 0.0343, 0.4863, 0.154], ["Se", "8f", 0.093, 0.0296, 0.879], ["Se", "8f", 0.1588, 0.0208, 0.6853], ["Se", "8f", 0.2156, 0.4789, 0.3964]], "relaxed_in": "r²SCAN+rVV10", "starting_structure": "a calculated one from the Materials Project"}, "values": {"refractive_index_at_long_wavelengths": 2.37, "electronic_permittivity": 5.61, "refractive_index_at_589_nm": 2.57, "refractive_index_at_589_nm_by_polarisation": {"nearly perpendicular to the ab plane": 2.45, "at 7° from a": 2.59, "along b": 2.65}, "birefringence_at_long_wavelengths": 0.16, "birefringence_at_589_nm": 0.201, "abbe_number": 7.7, "onset_of_direct_absorption_at_1_per_μm_eV": 2.91, "onset_above_band_gap_eV": 0.2, "onset_of_direct_absorption_at_10_per_μm_eV": 3.05, "direct_absorption_at_589_nm_per_μm": 0, "efficiency_of_an_ideal_solar_cell_0.5_μm_thick_by_direct_absorption_percent": 5.5}, "ground_state": {"method": "r²SCAN+rVV10", "program": "dft", "energy_above_hull_meV_per_atom": 0, "magnetic_order": "none"}, "notes_on_the_results": {"notes": ["Every transition is moved up by 0.69 eV, which makes the least direct gap 2.82 eV, as in HSE06. The band gap in HSE06 is 2.71 eV, and without phonons nothing is absorbed between the two.", "The transition across r²SCAN+rVV10's least direct gap, at a point near k = (0, 0.49, 0), is forbidden or nearly so: its Kane energy 2|p|²/m is under 0.01 eV. The first transition at that point whose mean Kane energy is 1 eV or more lies 1.08 eV higher.", "The polarisations' onsets lie close together: their spread, from where one reaches 1 per μm to where all do, is 0.07 eV.", "Up to 10 eV, the mean ε₂, smoothed by 0.1 eV, has peaks of 6.7 at 4.1 eV and 5.4 at 8.6 eV.", "Sunlight (AM1.5G) offers 3.9 mA/cm² above the band gap of 2.71 eV, of which a film 500 nm thick on a mirror, with no reflection at its front, absorbs 2.5 by direct transitions. With only the radiative loss of a perfect absorber with that gap, a film's efficiency would be 5.5%."]}, "run_times": {"this_property": ["HSE06 single point with band energies (32 atoms, 12 k-points, bands at 7 k-points): 52 s on 32 vCPUs (AMD EPYC).", "r²SCAN+rVV10 single point with independent-particle optics (32 atoms, 24 k-points, 412 bands, k·p interpolation between the k-points): 85 s on 16 vCPUs (AMD EPYC).", "r²SCAN+rVV10 single point with independent-particle optics (32 atoms, 24 k-points, 1 k-point for the optics, 77 empty bands): 80 s on 16 vCPUs (Intel Xeon).", "Together these used 72 vCPU-minutes."]}}